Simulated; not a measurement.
{"formula": "Ca2Rh3AlSi4", "space_group": "P-4m2", "property": "band gap", "method": {"name": "HSE06, without phonons or spin–orbit coupling", "program": "dft", "known_error": "In our tests HSE06 closed several narrow gaps, of up to 0.3 eV, and an optical one of 0.75 eV. A zero can also be false where the real crystal has a lower symmetry."}, "structure": {"cell": {"a": 4.031, "c": 10.427}, "sites": [["Ca", "2g", 0, 0.5, 0.2544], ["Rh", "1a", 0, 0, 0], ["Rh", "2g", 0, 0.5, 0.6231], ["Al", "1b", 0.5, 0.5, 0], ["Si", "1c", 0.5, 0.5, 0.5], ["Si", "1d", 0, 0, 0.5], ["Si", "2g", 0, 0.5, 0.8572]], "relaxed_in": "r²SCAN", "starting_structure": "a calculated one from the Alexandria database"}, "values": {"band_gap_eV": 0.0}, "ground_state": {"method": "r²SCAN", "program": "dft", "energy_above_hull_meV_per_atom": 92, "band_gap_eV": 0.0, "magnetic_order": "none"}, "run_times": {"this_property": ["HSE06 single point with band energies (10 atoms, 147 k-points, bands at 10 k-points): 41 s on 16 vCPUs (AMD EPYC)."]}}